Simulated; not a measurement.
{"formula": "Ca3MoN4", "space_group": "Pmn2_1", "property": "lattice thermal conductivity", "of": {"temperature_K": 600}, "method": {"name": "the phonons' Boltzmann equation with three-phonon, four-phonon and isotope scattering, and wave-like tunnelling between branches, on forces from r²SCAN", "program": "The DFT code, phono3py 4.13 and FourPhonon 1.3, with our own scripts for the force constants", "known_error": "In our test of r²SCAN near 300 K on 44 crystals that are bonded in three dimensions, it lay typically 13% above single crystals' measured values and 50% above polycrystals', and one in ten was off by a factor of 2."}, "notes": ["The crystal is taken as perfectly ordered, and any mixing of its elements on one kind of site, as in a solid solution, would usually lower the conductivity, and greatly if their masses differ widely.", "The conductivity is a mean over directions, for the perfect lattice as it is at 0 K, whether or not that survives to this temperature.", "The force constants were fitted to the forces in 86 randomly displaced supercells, with Born charges found by perturbation theory with r²SCAN.", "The strongest bonds set the cubic forces' share, which says little of a loosely held atom.", "The carriers' medians are weighted by the heat that each mode carries, and that of the free path needn't be the product of the other two. These medians follow whichever modes still carry the heat, so more scattering can raise them.", "Branches are counted from the lowest at each wavevector.", "The phonons' mesh has 441 wavevectors, and a listed mode's share of the heat is that of all its equivalent wavevectors together. The modes nearest Γ also stand for the longer waves that the mesh misses, so their shares, and those of the lowest frequencies, depend on the mesh.", "Tunnelling between branches is in the conductivity, and is left out of the shares of the heat and of the medians.", "An element's sites are numbered in the order in which the structure lists them.", "Wavevectors q are in the reciprocal axes of the conventional cell.", "The remaining notes are on the crystal's structure and ground state.", "The gap in r²SCAN is typically 20 to 30% too narrow, by our tests."], "values": {"conductivity_W_per_m_K": 5.0, "conductivity_by_axis_W_per_m_K": {"a": 4.9, "b": 3.6, "c": 6.5}, "isotopically_pure_conductivity_W_per_m_K": 5.0, "conductivity_in_100_nm_grains_W_per_m_K": 3.8, "conductivity_by_axis_within_one_100_nm_grain_W_per_m_K": {"a": 3.8, "b": 2.6, "c": 5.0}, "frequency_below_which_heat_is_carried_in_100_nm_grains_cm-1": {"50%": 84, "90%": 199}, "percent_of_heat_by_the_lowest_three_branches_in_100_nm_grains": 63, "lattice_thermal_diffusivity_mm2_per_s": 2.1, "isochoric_heat_capacity_MJ_per_m3_K": 2.34, "heat_carriers": {"median_free_path_nm": 21, "median_speed_km_per_s": 3.7, "median_lifetime_ps": 6.1, "percent_of_heat_capacity_that_carries_half_the_heat": 1.2}, "frequency_below_which_heat_is_carried_cm-1": {"50%": 67, "90%": 174}, "percent_of_heat_by_frequency_cm-1": {"0 to 50": 31, "50 to 75": 23, "75 to 100": 16, "100 to 125": 10, "125 to 150": 6, "150 to 175": 4, "175 to 200": 3, "200 to 225": 2, "225 to 250": 1, "over 250": 4}, "percent_of_heat_by_branch": {"1": 20, "2": 32, "3": 20, "4": 6, "5": 4, "6": 3, "7 to 48": 16}, "modes_that_carry_the_most_heat": [{"branch": 2, "at": "q = (1/7, 1/7, 1/9)", "equivalent_wavevectors": 8, "frequency_cm-1": 38, "speed_km_per_s": 3.7, "lifetime_ps": 21, "percent_of_heat": 2.6}, {"branch": 2, "at": "q = (0, 1/7, 0)", "equivalent_wavevectors": 2, "frequency_cm-1": 30, "speed_km_per_s": 4.1, "lifetime_ps": 48, "percent_of_heat": 2.6}, {"branch": 2, "at": "q = (1/7, 1/7, 0)", "equivalent_wavevectors": 4, "frequency_cm-1": 39, "speed_km_per_s": 4.0, "lifetime_ps": 29, "percent_of_heat": 2.4}, {"branch": 2, "at": "q = (1/7, 0, 0)", "equivalent_wavevectors": 2, "frequency_cm-1": 26, "speed_km_per_s": 4.2, "lifetime_ps": 50, "percent_of_heat": 2.3}, {"branch": 2, "at": "q = (0, 0, 1/9)", "equivalent_wavevectors": 2, "frequency_cm-1": 30, "speed_km_per_s": 4.1, "lifetime_ps": 39, "percent_of_heat": 2.1}, {"branch": 3, "at": "q = (0, 1/7, 1/9)", "equivalent_wavevectors": 4, "frequency_cm-1": 66, "speed_km_per_s": 6.4, "lifetime_ps": 9.7, "percent_of_heat": 2.1}, {"branch": 3, "at": "q = (1/7, 1/7, 1/9)", "equivalent_wavevectors": 8, "frequency_cm-1": 77, "speed_km_per_s": 6.0, "lifetime_ps": 6.2, "percent_of_heat": 2.0}, {"branch": 1, "at": "q = (0, 0, 1/9)", "equivalent_wavevectors": 2, "frequency_cm-1": 28, "speed_km_per_s": 4.0, "lifetime_ps": 40, "percent_of_heat": 2.0}], "heat_capacity_weighted_anharmonic_linewidth_percent_of_frequency": 3.5, "cubic_forces_at_classical_thermal_displacements_percent_of_harmonic": 20, "four_phonon_percent_of_heat_carrying_phonons_scattering": 8, "tunnelling_percent_of_conductivity": 10}, "structure": {"cell": {"a": 7.644, "b": 6.61, "c": 5.173}, "sites": [["Ca", "2a", 0, 0.1512, 0], ["Ca", "4b", 0.2436, 0.3276, 0.5], ["Mo", "2a", 0, 0.8241, 0.4552], ["N", "2a", 0, 0.1041, 0.5291], ["N", "2a", 0, 0.8205, 0.1031], ["N", "4b", 0.2113, 0.6876, 0.5335]], "relaxed_in": "r²SCAN", "starting_structure": "a calculated one from the Open Quantum Materials Database"}, "ground_state": {"method": "r²SCAN", "program": "dft", "energy_above_hull_meV_per_atom": 0, "magnetic_order": "none"}, "notes_on_the_results": {"notes": ["The conductivity would be 8% higher without four-phonon scattering, and 2% lower in the relaxation-time approximation.", "Our own correction for the longest sound waves, which phono3py's mesh samples poorly, gives 11% of the conductivity.", "The grains' walls are taken to scatter every phonon. The conductivity in grains includes 0.49 W/(m K) of tunnelling, which was calculated again with the walls' scattering added to the modes' widths. The values by axis within one grain include tunnelling.", "Tunnelling isn't calculated again for the mean values without four-phonon scattering and with one isotope of each element, but is held at 0.49 W/(m K).", "By the fitted force constants, the lowest optical mode at Γ is 93 cm⁻¹, moving the atoms mostly along a, with 51% of its kinetic energy on Ca (31% on Ca2 and 20% on Ca1), 25% on Mo and 24% on N (15% on N3); and the lowest mode of the waves that double the cell, at q = (0, 1/2, 0), is 32 cm⁻¹, moving the atoms mostly along a, with 43% of its kinetic energy on Ca (28% on Ca2 and 16% on Ca1), 35% on Mo and 21% on N (11% on N3). Under 40 cm⁻¹ the fit can be off by tens of cm⁻¹, and can hide a weak instability. A mode can be low because its atoms are heavy, so these shares needn't show which atom is held most loosely.", "A separate calculation of its harmonic spectrum, by frozen waves, found no imaginary mode at its own wavevectors."]}, "run_times": {"this_property": ["Drawing of randomly displaced supercells: 1 s on 4 vCPUs (AMD EPYC).", "r²SCAN single point, 82 runs: from 6 s (64 atoms, 4 k-points) to 21 s (80 atoms, 2×2×2 k-mesh) on 16 vCPUs (AMD EPYC), summing to 16 min.", "r²SCAN single point, 8 runs: from 15 s (48 atoms, 4 k-points) to 22 s (80 atoms, 2 k-points) on 4 vCPUs (AMD EPYC), summing to 2.5 min.", "r²SCAN DFPT permittivity and Born charges with their ground state (16 atoms, 60 k-points, further k-points of its own for the field's response): 19 s on 16 vCPUs (AMD EPYC).", "phono3py and FourPhonon, phonon Boltzmann transport with three-phonon scattering and randomly sampled four-phonon processes, after a fit of force constants to given forces (16 atoms, 441 three-phonon q-points): 5.2 min on 16 vCPUs (AMD EPYC).", "Together these used 5.9 vCPU-hours."]}}